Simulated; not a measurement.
{"formula": "ScGe", "space_group": "Cmcm", "property": "Bader charges", "method": {"name": "r²SCAN, with Bader's analysis of the density", "program": "our DFT code", "known_error": "In our tests on over 100 crystals, our DFT code's and VASP's mean charges of an element differed by 0.01 e in the median, and by about 0.3 e at most, in perchlorates, where our DFT code's match a calculation with all the electrons."}, "notes": ["A Bader charge is not an oxidation state: in a salt it's usually smaller, and in an alloy it also counts how the atoms share the space.", "Our own script averages the atoms' charges, and gives any maximum of the density on a bond between two like atoms of a non-metal or metalloid to those atoms.", "Electrons between the atoms, as in an electride, count as an atom's unless the density has a maximum there.", "The remaining notes are on the crystal's structure and ground state.", "A crystal with this formula and space group has been made, but this one began from another, predicted structure, and needn't have the same arrangement of atoms."], "caution": "The crystal's structure or ground state is in some doubt; see the notes after the results.", "structure": {"cell": {"a": 4.069, "b": 12.267, "c": 6.139}, "sites": [["Sc", "4c", 0, 0.0452, 0.25], ["Sc", "4c", 0, 0.7783, 0.25], ["Ge", "8f", 0, 0.3942, 0.0405]], "relaxed_in": "r²SCAN", "starting_structure": "a calculated one from the Alexandria database"}, "values": {"mean_charges_e": {"Sc": 1.45, "Ge": -1.45}, "mean_basin_volumes_Å3": {"Sc": 12.3, "Ge": 26.1}}, "ground_state": {"method": "r²SCAN", "program": "our DFT code", "energy_above_hull_meV_per_atom": 39, "magnetic_order": "none"}, "notes_on_the_results": {"notes": ["The remaining notes are on the crystal's structure and ground state.", "The crystal lies 39 meV per atom above another structure of this formula, one from the Materials Project in space group Cmcm too but with its atoms arranged differently."]}, "run_times": {"this_property": ["Our DFT code, r²SCAN single point with Bader charges (8 atoms, 576 k-points): 24 s on 4 vCPUs (AMD EPYC)."]}}